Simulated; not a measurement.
{"formula": "LaNiBN", "space_group": "P4/nmm", "property": "surface energy and work function", "of": {"face": "(1 1 0)", "terminations": ["LaBN, with Ni at 1.32 Å beneath it as cut", "Ni, with LaBN at 1.32 Å beneath it as cut"]}, "method": {"name": "r²SCAN on a slab", "program": "dft", "known_error": "In our r²SCAN tests, work functions were 0.2 eV too low on average and up to 0.7 (37 faces of 16 crystals), and five elements' mean surface energies within 21% of measurement; compounds' are untested."}, "notes": ["The slab has no spin, so any moment that Ni would take up at the face is left out.", "The surface stress is rough: in our test on one face of a metal, it went from 0.8 to 1.9 N/m with the mesh and the thickness.", "The cut breaks 15.3 La–La (3.73 to 3.74 Å), 10.2 La–N (2.64 Å), 10.2 La–Ni (3.04 Å), 10.2 Ni–B (2.14 Å) and 5.1 Ni–Ni (2.64 Å) bonds per nm², besides 10.2 La–B (2.97 Å) contacts, for the two new faces together.", "The slab's two sides differ, so its energy and stress are their means, and any pair of numbers is in the order of the terminations.", "The slab is bare and stoichiometric. A learned potential (PET-OMat) chose its cut and starting positions, from which r²SCAN relaxed it, with its middle held. A reconstruction may have been missed, and no other thickness was tried."], "structure": {"origin_choice": 2, "cell": {"a": 3.736, "c": 7.437}, "sites": [["La", "2c", 0.25, 0.25, 0.3231], ["Ni", "2a", 0.75, 0.25, 0], ["B", "2c", 0.25, 0.25, 0.8589], ["N", "2c", 0.25, 0.25, 0.6645]], "relaxed_in": "r²SCAN", "starting_structure": "a calculated one from the Materials Project", "slab": {"atoms": 32, "thickness_A": 10.6, "surface_cell": {"a": 5.28, "b": 7.44, "gamma": 90.0}}}, "values": {"mean_surface_energy_J_per_m2": 1.26, "work_function_eV": [1.71, 3.63], "mean_tensile_surface_stress_averaged_over_directions_N_per_m": 2.0, "outer_atoms_move_out_from_slab_middle_A": [{"La": 0.02, "B": -0.24, "N": 0.1}, {"Ni": -0.23}]}, "ground_state": {"method": "r²SCAN", "program": "dft", "energy_above_hull_meV_per_atom": 4, "magnetic_order": "none"}, "notes_on_the_results": {"notes": ["Another cut of this face gives 1.17 J/m²."]}, "run_times": {"this_property": ["The learned potential PET-OMat, first guess at the structure, which DFT may not use (8 atoms): 8 s on 4 vCPUs (AMD EPYC).", "The learned potential PET-OMat, screening and relaxations of candidate slabs, 3 runs (at most 112 atoms): from 44 s (1 face) to 5.0 min (13 faces) on 16 vCPUs (AMD EPYC), summing to 6.6 min.", "r²SCAN relaxation in a fixed cell, 4 runs (cell with vacuum): from 13 s (16 atoms, 100 k-points, 5 steps) to 96 s (64 atoms, 21 k-points, 6 steps) on 16 vCPUs, summing to 2.8 min.", "r²SCAN single point, 4 runs: from 19 s (8 atoms, 2,025 k-points) to 59 s (8 atoms, 2,200 k-points) on 4 vCPUs (AMD EPYC), summing to 2.3 min.", "r²SCAN single point, 4 runs: from 21 s (24 atoms, 120 k-points, cell with vacuum) to 63 s (64 atoms, 44 k-points, cell with vacuum) on 16 vCPUs (AMD EPYC), summing to 2.8 min.", "Together these used 3.4 vCPU-hours.", "These runs were for 4 cuts of its faces together."]}}